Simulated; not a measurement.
{"property": "XPS core-level shifts at a defect", "host": "monoclinic HfO₂", "formula": "HfO2", "space_group": "P2_1/c", "defect": "As on a site of Hf", "symbol": "As_Hf(+1)", "charge": 1, "series": ["Core-level shifts of the host's atoms around a guest on a site of Hf in monoclinic HfO₂"], "method": "Every value is calculated by DFT, and not measured, in the plane-wave PAW program VASP 6.6.1. The cell has 144 sites, on a lattice from r²SCAN in our DFT code, with one mean-value k-point, a cutoff of 410 eV and the PAW files As_GW, Hf_sv_GW and O. The start is the lowest state of this charge in an earlier search of many sites, shapes and spins, in r²SCAN and HSE06. Its relaxation is in the meta-GGA r²SCAN, as a closed shell. That state's bonds, charges and core levels are used to choose at most three atoms, within 5.5 Å of the defect. On that structure, r²SCAN, the screened hybrid HSE06 and the GGA PBEsol give each one's binding energy as the difference of two total energies (ΔSCF), without and with a whole core hole. Its electron leaves the cell, the valence electrons relax, and the atoms and the other core electrons are held. The hole has no spin, and there is no spin–orbit coupling. Such an energy holds a constant of the PAW file, so only its shift is given, from a reference in the same supercell. Our own code aligns each cell with the perfect one by its far atoms' core levels, and takes out the potential of a charged defect's images, as Kumagai and Oba's point charges (Phys. Rev. B 89, 195205) in the crystal's calculated static permittivity. Bader charges are from critic2, with the smooth valence density summed in the whole density's basins, so they can differ from all-electron ones. The warm-ups start from neutral atoms' density, which in a charged cell draws a harmless warning from VASP's mixer (BRMIX).", "definitions": "A positive shift is to a higher binding energy. It's that between two peaks of one sample, with one Fermi level, in the limit of few defects. A defect that moves the Fermi level also moves all the peaks together, which isn't counted. A charged defect's own potential is counted, with no screening by free carriers or by a nearby defect of the other sign. The initial-state part is from the Kohn–Sham core level in the ground state, and the screening part is the rest, which is negative where the electrons screen the hole better than at the reference. The final state is the one that an SCF with a closed shell reached, and there are no satellites, widths or intensities. Few atoms lie beside a dilute defect, so a shift doesn't show that its peak could be seen. A small v is a vacancy.", "lab_check": "This method missed its lab check, whose mark was a mean miss of 25%. On 36 shifts of a host's atom with one or two known bonds changed, r²SCAN's mean miss was 0.63 eV, or 56% of the measured shifts' mean size (59% in HSE06 and 52% in PBEsol). Of the 34 that were measured at 0.3 eV or more, it gave 33 the right sign and 1 almost no shift, but it gave the smaller shift of Si–H in silicon the wrong sign. All are lines of O, C, Si, Ge or As, so no metal's line was checked, and none was measured at a lone defect in a bulk crystal. They are of the same bond at a surface, at an interface or in a film, where its strain, screening and charge differ. Our shift was too large in 13 of the 14 where our defect was charged (mostly O–H), and too small in 15 of the 22 where it was neutral. On 6 shifts between two forms of a guest, mostly in heavily doped or implanted samples, r²SCAN's mean miss was 2.55 eV (89%), with every sign right. Most of that miss is from two shifts in SiO₂ between forms of opposite charge, which it made about 2.5 times too large.", "known_error": "In our tests in r²SCAN, a cell about twice as large moved 35 shifts at 16 charged defects by a mean 0.02 eV (1.5% of their mean size) and at most 0.08, and 12 shifts at 6 neutral ones by a mean 0.04 eV (6%) and at most 0.15, at a deep defect in silicon. A cutoff of 600 eV with harder PAW files for the light elements moved 20 shifts by a mean 0.01 eV (0.7%). Like atoms' core levels in the perfect cells differ by up to 0.04 eV, and mostly by under 0.01, so a shift of under 0.1 eV means little. Searching 47 defects again, with three times the random moves, found a state that was over 0.1 eV lower at 5 of their 154 stable charges (3%), all in oxides.", "notes": ["As's own line isn't given, as this defect is the reference for As's other forms in this crystal.", "In our tests on a few gas molecules, this PAW file for Hf, with its frozen core, made Hf 4f shifts from the HfO₂ molecule's line about 0.3 eV (19%) larger than all-electron ΔSCF's in PySCF."], "lines": [{"line": "O 1s", "atom": "O2", "which": "the O whose bonds the defect changes most, or one of several such, which is on or near a site of its own, 1.8 Å from the nearest part of the defect", "neighbours_in_r²SCAN": "1 As at 1.81 Å and 2 Hf at 2.13 to 2.20 Å", "Bader_charge_in_r²SCAN_e": -1.24, "against": "the line of O on the same kind of site in the perfect crystal", "shift_eV": {"r²SCAN": 0.91, "HSE06": 0.93, "PBEsol": 0.85}, "shift_from_the_mean_line_of_all_its_sites_eV": {"r²SCAN": 0.67, "HSE06": 0.67, "PBEsol": 0.62}, "agreement_between_methods": "The three methods agree on the sign. They span 0.08 eV, or 9% of their mean size.", "parts_in_r²SCAN_eV": {"initial_state": 0.93, "screening": -0.02}, "alignment_and_images_included_in_r²SCAN_eV": 0.12, "reference_sites_in_r²SCAN": [{"share": 0.5, "neighbours": "4 Hf at 2.14 to 2.25 Å", "Bader_charge_e": -1.35, "shift_from_the_mean_eV": 0.24}, {"is_this_atom's": true, "share": 0.5, "neighbours": "3 Hf at 2.04 to 2.14 Å", "Bader_charge_e": -1.29, "shift_from_the_mean_eV": -0.24}]}, {"line": "O 1s", "atom": "O8", "which": "of the O at and around the defect, the one with the largest negative initial-state shift, which is on or near a site of its own, 2.9 Å from the nearest part of the defect", "neighbours_in_r²SCAN": "3 Hf at 2.04 to 2.09 Å", "Bader_charge_in_r²SCAN_e": -1.28, "against": "the line of O on the same kind of site in the perfect crystal", "shift_eV": {"r²SCAN": -0.56, "HSE06": -0.58, "PBEsol": -0.52}, "shift_from_the_mean_line_of_all_its_sites_eV": {"r²SCAN": -0.32, "HSE06": -0.32, "PBEsol": -0.28}, "agreement_between_methods": "The three methods agree on the sign. They span 0.06 eV, or 11% of their mean size.", "parts_in_r²SCAN_eV": {"initial_state": -0.62, "screening": 0.06}, "alignment_and_images_included_in_r²SCAN_eV": 0.11, "reference_sites_in_r²SCAN": [{"is_this_atom's": true, "share": 0.5, "neighbours": "4 Hf at 2.14 to 2.25 Å", "Bader_charge_e": -1.35, "shift_from_the_mean_eV": 0.24}, {"share": 0.5, "neighbours": "3 Hf at 2.04 to 2.14 Å", "Bader_charge_e": -1.29, "shift_from_the_mean_eV": -0.24}]}, {"line": "Hf 4f", "atom": "Hf17", "which": "of the Hf at and around the defect, the one with the largest initial-state shift, which is on or near a site of its own, 3.8 Å from the nearest part of the defect", "neighbours_in_r²SCAN": "7 O at 2.03 to 2.28 Å", "Bader_charge_in_r²SCAN_e": 2.66, "against": "the line of Hf in the perfect crystal", "shift_eV": {"r²SCAN": 0.48, "HSE06": 0.51, "PBEsol": 0.46}, "agreement_between_methods": "The three methods agree on the sign. They span 0.05 eV, or 10% of their mean size.", "parts_in_r²SCAN_eV": {"initial_state": 0.51, "screening": -0.03}, "alignment_and_images_included_in_r²SCAN_eV": 0.11, "reference_sites_in_r²SCAN": [{"neighbours": "7 O at 2.04 to 2.25 Å", "Bader_charge_e": 2.65}]}], "structure_in_r²SCAN": {"shape": "One As lies on a 7-fold site of Hf, with 6 O at 1.81 to 2.04 Å.", "largest_force_eV_per_Å": 0.05, "triplet_above_the_closed_shell_at_this_structure_and_k_point_eV": 3.64, "nearest_and_most_shifted_atoms": {"columns": "atom, x, y and z (Å from the defect's middle), Bader charge (e), and initial-state shift (eV; Hf 4f and O 1s) from its own site in the perfect crystal, or for one of the defect's own atoms from its reference", "rows": ["As1 0.000 0.000 0.000 +2.66 –", "O2 1.501 1.001 0.111 -1.24 +0.93", "O3 0.853 -1.362 -0.884 -1.25 +0.88", "O4 0.615 -0.675 1.626 -1.24 +0.92", "O5 -0.747 1.003 -1.407 -1.24 +0.83", "O6 -1.502 -1.059 0.560 -1.26 +0.74", "O7 -1.079 1.405 1.007 -1.29 +0.54", "O8 -1.462 -1.381 -2.115 -1.28 -0.62", "Hf9 2.396 0.364 2.011 +2.65 +0.21", "Hf10 -0.530 -2.263 2.375 +2.66 +0.34", "Hf11 -2.769 0.360 1.965 +2.64 +0.22", "Hf12 -2.304 2.444 -0.626 +2.65 +0.23", "O13 1.179 1.829 2.718 -1.29 +0.14", "Hf14 -2.321 -2.660 -0.705 +2.66 +0.01", "Hf15 0.250 -2.206 -2.855 +2.65 -0.02", "O16 -3.520 1.024 0.121 -1.28 +0.22", "Hf17 2.728 -2.633 -0.621 +2.66 +0.51"]}, "primitive_cell_Å": ["5.1136 0.0000 -0.0068", "0.0000 5.1816 0.0000", "-0.8647 0.0000 5.2237"], "supercell_matrix": [[-1, 2, -1], [1, 2, 1], [2, -1, -1]], "nearest_image_Å": 12.4}, "run_times": ["r²SCAN relaxation in VASP, with core levels and a triplet's single point (144 atoms): 1,531 s on 16 vCPUs (AMD EPYC).", "r²SCAN relaxation of the perfect cell in VASP, with core levels and Bader charges (144 atoms): 341 s on 16 vCPUs (AMD EPYC).", "r²SCAN single point in VASP, and its Bader charges in critic2, 2 runs (144 atoms): 274 to 449 s each on 16 vCPUs (AMD EPYC).", "r²SCAN single points without a core hole and with each, in VASP, from a semilocal warm-up, 3 runs (144 atoms): 580 to 1,974 s each on 16 vCPUs (AMD EPYC).", "HSE06 single point without a core hole, in VASP, from a semilocal warm-up, 2 runs (144 atoms): 1,096 to 1,993 s each on 16 vCPUs (AMD EPYC, Intel Xeon).", "HSE06 single point with a core hole, in VASP, from a semilocal warm-up, 6 runs (144 atoms): 1,254 to 2,188 s each on 16 vCPUs (AMD EPYC, Intel Xeon).", "PBEsol single points without a core hole and with each, in VASP, from a semilocal warm-up, 3 runs (144 atoms): 370 to 836 s each on 16 vCPUs (AMD EPYC).", "PBEsol single point without a core hole, in VASP, from a semilocal warm-up (144 atoms): 222 s on 16 vCPUs (AMD EPYC)."]}